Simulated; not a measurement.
{"formula": "Sc2Si2O7", "space_group": "Fd-3m", "property": "shifts of the vibrations at Γ with pressure", "method": {"name": "harmonic modes at Γ, from force constants by perturbation theory in r²SCAN, in cells with 2% less and more volume, with the shape and atoms relaxed", "program": "The DFT code, with our own scripts for the modes and their slopes", "known_error": "In our tests on 14 insulators without moments, half of 62 measured slopes, all under 10 cm⁻¹ per GPa, were met within 0.4, and nine in ten within 1.1."}, "notes": ["A Grüneisen parameter is −d ln ν/d ln V, and a slope is that times the frequency over the bulk modulus, both at zero pressure and 0 K.", "A line whose frequency is imaginary or zero is given no shift.", "Polar modes are taken at their transverse frequencies.", "A negative frequency is an imaginary one.", "The remaining notes are on the crystal's structure and ground state.", "The measured crystal that matches it was made under high pressure, and may be only metastable at normal pressure.", "A real form can lie above another if it is made at high pressure or temperature. DFT can also misrank two forms, as r²SCAN puts rutile above anatase, and hcp Co above bcc.", "The gap in r²SCAN is typically 20 to 30% too narrow, by our tests."], "caution": "Some of these results are doubtful; see the notes after them.", "structure": {"origin_choice": 2, "cell": {"a": 9.286}, "sites": [["Sc", "16c", 0, 0, 0], ["Si", "16d", 0.5, 0.5, 0.5], ["O", "8a", 0.125, 0.125, 0.125], ["O", "48f", 0.4261, 0.125, 0.125]], "relaxed_in": "r²SCAN", "starting_structure": "a measured one from the Crystallography Open Database"}, "values": {"highest_mode_slope_cm-1_per_GPa": null, "highest_mode_gruneisen_parameter": null, "least_gruneisen_parameter_of_modes_from_50_cm-1": null, "modes": [{"frequency_cm-1": -27, "symmetry": "T2u", "allowed_in": "neither Raman nor infrared", "gruneisen_parameter": null, "slope_cm-1_per_GPa": null, "kinetic_energy_and_motion": "Sc 99%"}, {"frequency_cm-1": 176, "symmetry": "T1u", "allowed_in": "infrared", "gruneisen_parameter": null, "slope_cm-1_per_GPa": null, "kinetic_energy_and_motion": "Sc 61%, O 25%"}, {"frequency_cm-1": 182, "symmetry": "Eu", "allowed_in": "neither Raman nor infrared", "gruneisen_parameter": null, "slope_cm-1_per_GPa": null, "kinetic_energy_and_motion": "Sc 89%"}, {"frequency_cm-1": 269, "symmetry": "T1u", "allowed_in": "infrared", "gruneisen_parameter": null, "slope_cm-1_per_GPa": null, "kinetic_energy_and_motion": "Sc 70%, O 21%"}, {"frequency_cm-1": 321, "symmetry": "T1g", "allowed_in": "neither Raman nor infrared", "gruneisen_parameter": null, "slope_cm-1_per_GPa": null, "kinetic_energy_and_motion": "O 100%"}, {"frequency_cm-1": 333, "symmetry": "T2u", "allowed_in": "neither Raman nor infrared", "gruneisen_parameter": null, "slope_cm-1_per_GPa": null, "kinetic_energy_and_motion": "O 61%, Si 39%"}, {"frequency_cm-1": 353, "symmetry": "Eu", "allowed_in": "neither Raman nor infrared", "gruneisen_parameter": null, "slope_cm-1_per_GPa": null, "kinetic_energy_and_motion": "O 85%"}, {"frequency_cm-1": 385, "symmetry": "T2g", "allowed_in": "Raman", "gruneisen_parameter": null, "slope_cm-1_per_GPa": null, "kinetic_energy_and_motion": "O 100%"}, {"frequency_cm-1": 409, "symmetry": "T1u", "allowed_in": "infrared", "gruneisen_parameter": null, "slope_cm-1_per_GPa": null, "kinetic_energy_and_motion": "O 59%, Si 41%"}, {"frequency_cm-1": 424, "symmetry": "Eg", "allowed_in": "Raman", "gruneisen_parameter": null, "slope_cm-1_per_GPa": null, "kinetic_energy_and_motion": "O 100%"}, {"frequency_cm-1": 449, "symmetry": "T2u", "allowed_in": "neither Raman nor infrared", "gruneisen_parameter": null, "slope_cm-1_per_GPa": null, "kinetic_energy_and_motion": "Si 55%, O 44%"}, {"frequency_cm-1": 485, "symmetry": "A2u", "allowed_in": "neither Raman nor infrared", "gruneisen_parameter": null, "slope_cm-1_per_GPa": null, "kinetic_energy_and_motion": "Si 38%, O 35%, Sc 27%; stretches Si–O"}, {"frequency_cm-1": 496, "symmetry": "T1u", "allowed_in": "infrared", "gruneisen_parameter": null, "slope_cm-1_per_GPa": null, "kinetic_energy_and_motion": "O 68%, Si 19%"}, {"frequency_cm-1": 545, "symmetry": "T2g", "allowed_in": "Raman", "gruneisen_parameter": null, "slope_cm-1_per_GPa": null, "kinetic_energy_and_motion": "O 100%"}, {"frequency_cm-1": 545, "symmetry": "T1u", "allowed_in": "infrared", "gruneisen_parameter": null, "slope_cm-1_per_GPa": null, "kinetic_energy_and_motion": "O 80%"}, {"frequency_cm-1": 576, "symmetry": "A2u", "allowed_in": "neither Raman nor infrared", "gruneisen_parameter": null, "slope_cm-1_per_GPa": null, "kinetic_energy_and_motion": "Sc 73%, Si 16%"}, {"frequency_cm-1": 613, "symmetry": "T1g", "allowed_in": "neither Raman nor infrared", "gruneisen_parameter": null, "slope_cm-1_per_GPa": null, "kinetic_energy_and_motion": "O 100%; stretches Si–O"}, {"frequency_cm-1": 634, "symmetry": "T1u", "allowed_in": "infrared", "gruneisen_parameter": null, "slope_cm-1_per_GPa": null, "kinetic_energy_and_motion": "Si 68%, O 27%; stretches Si–O"}, {"frequency_cm-1": 649, "symmetry": "A1g", "allowed_in": "Raman", "gruneisen_parameter": null, "slope_cm-1_per_GPa": null, "kinetic_energy_and_motion": "O 100%"}, {"frequency_cm-1": 657, "symmetry": "T2g", "allowed_in": "Raman", "gruneisen_parameter": null, "slope_cm-1_per_GPa": null, "kinetic_energy_and_motion": "O 100%"}, {"frequency_cm-1": 683, "symmetry": "Eu", "allowed_in": "neither Raman nor infrared", "gruneisen_parameter": null, "slope_cm-1_per_GPa": null, "kinetic_energy_and_motion": "Si 77%; stretches Si–O"}, {"frequency_cm-1": 722, "symmetry": "A2u", "allowed_in": "neither Raman nor infrared", "gruneisen_parameter": null, "slope_cm-1_per_GPa": null, "kinetic_energy_and_motion": "O 54%, Si 46%"}, {"frequency_cm-1": 761, "symmetry": "T1u", "allowed_in": "infrared", "gruneisen_parameter": null, "slope_cm-1_per_GPa": null, "kinetic_energy_and_motion": "O 76%, Si 22%; stretches Si–O"}, {"frequency_cm-1": 842, "symmetry": "T2u", "allowed_in": "neither Raman nor infrared", "gruneisen_parameter": null, "slope_cm-1_per_GPa": null, "kinetic_energy_and_motion": "O 94%; stretches Si–O"}, {"frequency_cm-1": 879, "symmetry": "T2g", "allowed_in": "Raman", "gruneisen_parameter": null, "slope_cm-1_per_GPa": null, "kinetic_energy_and_motion": "O 100%; stretches Si–O"}], "bulk_modulus_GPa": 267}, "ground_state": {"method": "r²SCAN", "program": "dft", "energy_above_hull_meV_per_atom": 68, "magnetic_order": "none"}, "notes_on_the_results": {"notes": ["An imaginary frequency means that in r²SCAN the crystal would distort along that vibration. Moving the atoms along the vibration at 27i cm⁻¹ would lower the space group to I-42d, R32 or Ima2, or further, depending on how its components are combined.", "No shift counts as a value, since the structure is unstable as calculated.", "Its harmonic spectrum, by frozen waves, has a mode of 32i cm⁻¹ at L, so the crystal may distort at 0 K, and all of this is for the undistorted structure.", "The remaining notes are on the crystal's structure and ground state.", "The crystal lies 68 meV per atom above another structure of this formula, a measured one (COD 1528085) in space group C2/m."]}, "run_times": {"this_property": ["r²SCAN relaxation in a fixed cell, 3 runs (22 atoms, 6×6×6 k-mesh): from 7 s (1 step) to 11 s (3 steps) on 16 vCPUs (AMD EPYC), summing to 27 s.", "r²SCAN DFPT Γ-point phonons with their ground state, 3 runs (22 atoms, 4×4×4 k-mesh): 27 to 40 s each on 16 vCPUs (AMD EPYC), summing to 95 s.", "Together these used 33 vCPU-minutes."]}}